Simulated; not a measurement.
{"series": "Quadrupole couplings: perfect cells of amorphous InGaZnO₄", "what_changes": "the rate at which its melt was cooled, of whose effect the cells' later ageing undoes a part", "about": "These values are gathered from the members' own records, and the series may have further members that aren't given here. A pair of members is compared in the methods that have both. The methods disagree on it if two put it in opposite orders, each by more than any stated margin, and it's otherwise too close to tell if one is within that margin. Signs are counted likewise. A percentage is null where the mean size is within the margin. Agreement between methods doesn't show that they're right.", "quantities": [{"quantity": "the mean over a film of the mean size of ¹¹⁵In's C_Q over a cell's atoms, in MHz", "methods_and_checks": ["Plane-wave PAW DFT in VASP 6.6.1, with the potentials In_d, Ga_d_GW, Zn, O and H, at 450 eV, in a periodic amorphous cell of about 72 metal atoms, made self-consistent at the one k-point (¼, ¼, ¼). Each run begins with a rough one in PBEsol, which in a charged cell gives a BRMIX warning, as it starts from neutral atoms. Every run is a single point at a structure that r²SCAN relaxed in our DFT code, in a cell that a learned potential had quenched. r²SCAN and LAK are meta-GGAs, and HSE06 is a screened hybrid. A quadrupole coupling, as NMR sees it, is C_Q = eQV_zz/h, where V_zz is the largest principal value in size of the electric field gradient at the nucleus, with the atoms at rest and no spin. η is that tensor's asymmetry, from 0 to 1, and near 1 the sign of C_Q means little. Q is 2.85783 for ²H, −25.58 for ¹⁷O, 772 for ¹¹⁵In, 107 for ⁷¹Ga and 122 for ⁶⁷Zn, in mb (Pyykkö, Mol. Phys. 116, 1328, 2018), the last good to 8%. The cores are frozen, so their polarisation is left out. Semicore r²SCAN frees the s and p shells under the metals' d shells, with their _sv_GW potentials at 520 eV. In, Ga and Zn count as bonded to O within 2.65, 2.35 and 2.5 Å, and to H within 2.45, 2.2 and 2.25, and H to O within 1.3. Against PySCF's r²SCAN with all electrons in 11 small molecules, the gradients at In, Ga and Zn were on average 10 to 12% too small with the usual potentials, and 2 to 4% with semicore ones, which free the next s and p shells. With either they were about 4% too small at O, and 3% too large at H. In four cells of amorphous InGaZnO₄, semicore potentials raised In's by 10%, Ga's by 9% and Zn's by 4%. No value here is corrected for that. In five defects' cells with the usual potentials, a cutoff of 600 eV or four k-points moved an element's in r²SCAN by under 1% on average. No larger cell was tried, and no second code has repeated a film. Against seven measured couplings of Zn, Ga and O in crystalline oxides and hydroxides, r²SCAN's median miss was 20%, which misses our bar of 15%, LAK's 20% and HSE06's 18%. r²SCAN's were 20 to 26% too small at three Ga, 43% at the one Zn, and up to 17% too large at three O. With semicore potentials, which we tried afterwards, its median miss was 18%. We found none at In or H, or in a film. The methods share their atoms, so they can agree on a difference that is only the sample's scatter."], "members": [{"member": "cooled at 3 K/ps", "note": "Over 8 values, with a standard error of about 5.", "r²SCAN": 206.0, "LAK": 204.0, "HSE06": 217.0, "semicore r²SCAN": 223.0}, {"member": "cooled at 10 K/ps", "note": "Over 8 values, with a standard error of about 5.", "r²SCAN": 200.0, "LAK": 198.0, "HSE06": 211.0, "semicore r²SCAN": 218.0}, {"member": "cooled at 270 K/ps", "note": "Over 8 values, with a standard error of about 4.", "r²SCAN": 211.0, "LAK": 209.0, "HSE06": 223.0, "semicore r²SCAN": 231.0}], "agreement": {"margin": 8.0, "all methods": {"on_each_member's_sign": {"agree": 3, "disagree": 0}, "on_each_pair's_order": {"agree": 1, "disagree": 0, "too_close_to_tell": 2}}, "LAK against r²SCAN": {"on_each_member's_sign": {"agree": 3, "disagree": 0}, "on_each_pair's_order": {"agree": 1, "disagree": 0, "too_close_to_tell": 2}, "mean_difference": -2.0, "mean_absolute_difference_as_percent_of_the_mean_size": 1.0, "mean_absolute_difference_in_changes_between_members_as_percent_of_their_mean_size": null}, "HSE06 against r²SCAN": {"on_each_member's_sign": {"agree": 3, "disagree": 0}, "on_each_pair's_order": {"agree": 1, "disagree": 0, "too_close_to_tell": 2}, "mean_difference": 11.3, "mean_absolute_difference_as_percent_of_the_mean_size": 5.5, "mean_absolute_difference_in_changes_between_members_as_percent_of_their_mean_size": null}, "semicore r²SCAN against r²SCAN": {"on_each_member's_sign": {"agree": 3, "disagree": 0}, "on_each_pair's_order": {"agree": 1, "disagree": 0, "too_close_to_tell": 2}, "mean_difference": 18.3, "mean_absolute_difference_as_percent_of_the_mean_size": 8.9, "mean_absolute_difference_in_changes_between_members_as_percent_of_their_mean_size": null}}}, {"quantity": "the mean over a film of the mean size of ¹⁷O's C_Q over a cell's atoms, in MHz", "methods_and_checks": ["Plane-wave PAW DFT in VASP 6.6.1, with the potentials In_d, Ga_d_GW, Zn, O and H, at 450 eV, in a periodic amorphous cell of about 72 metal atoms, made self-consistent at the one k-point (¼, ¼, ¼). Each run begins with a rough one in PBEsol, which in a charged cell gives a BRMIX warning, as it starts from neutral atoms. Every run is a single point at a structure that r²SCAN relaxed in our DFT code, in a cell that a learned potential had quenched. r²SCAN and LAK are meta-GGAs, and HSE06 is a screened hybrid. A quadrupole coupling, as NMR sees it, is C_Q = eQV_zz/h, where V_zz is the largest principal value in size of the electric field gradient at the nucleus, with the atoms at rest and no spin. η is that tensor's asymmetry, from 0 to 1, and near 1 the sign of C_Q means little. Q is 2.85783 for ²H, −25.58 for ¹⁷O, 772 for ¹¹⁵In, 107 for ⁷¹Ga and 122 for ⁶⁷Zn, in mb (Pyykkö, Mol. Phys. 116, 1328, 2018), the last good to 8%. The cores are frozen, so their polarisation is left out. Semicore r²SCAN frees the s and p shells under the metals' d shells, with their _sv_GW potentials at 520 eV. In, Ga and Zn count as bonded to O within 2.65, 2.35 and 2.5 Å, and to H within 2.45, 2.2 and 2.25, and H to O within 1.3. Against PySCF's r²SCAN with all electrons in 11 small molecules, the gradients at In, Ga and Zn were on average 10 to 12% too small with the usual potentials, and 2 to 4% with semicore ones, which free the next s and p shells. With either they were about 4% too small at O, and 3% too large at H. In four cells of amorphous InGaZnO₄, semicore potentials raised In's by 10%, Ga's by 9% and Zn's by 4%. No value here is corrected for that. In five defects' cells with the usual potentials, a cutoff of 600 eV or four k-points moved an element's in r²SCAN by under 1% on average. No larger cell was tried, and no second code has repeated a film. Against seven measured couplings of Zn, Ga and O in crystalline oxides and hydroxides, r²SCAN's median miss was 20%, which misses our bar of 15%, LAK's 20% and HSE06's 18%. r²SCAN's were 20 to 26% too small at three Ga, 43% at the one Zn, and up to 17% too large at three O. With semicore potentials, which we tried afterwards, its median miss was 18%. We found none at In or H, or in a film. The methods share their atoms, so they can agree on a difference that is only the sample's scatter."], "members": [{"member": "cooled at 3 K/ps", "note": "Over 8 values, with a standard error of about 0.05.", "r²SCAN": 3.64, "LAK": 3.41, "HSE06": 3.79, "semicore r²SCAN": 3.64}, {"member": "cooled at 10 K/ps", "note": "Over 8 values, with a standard error of about 0.06.", "r²SCAN": 3.62, "LAK": 3.39, "HSE06": 3.77, "semicore r²SCAN": 3.62}, {"member": "cooled at 270 K/ps", "note": "Over 8 values, with a standard error of about 0.06.", "r²SCAN": 3.75, "LAK": 3.51, "HSE06": 3.91, "semicore r²SCAN": 3.75}], "agreement": {"margin": 0.09, "all methods": {"on_each_member's_sign": {"agree": 3, "disagree": 0}, "on_each_pair's_order": {"agree": 2, "disagree": 0, "too_close_to_tell": 1}}, "LAK against r²SCAN": {"on_each_member's_sign": {"agree": 3, "disagree": 0}, "on_each_pair's_order": {"agree": 2, "disagree": 0, "too_close_to_tell": 1}, "mean_difference": -0.233, "mean_absolute_difference_as_percent_of_the_mean_size": 6.4, "mean_absolute_difference_in_changes_between_members_as_percent_of_their_mean_size": null}, "HSE06 against r²SCAN": {"on_each_member's_sign": {"agree": 3, "disagree": 0}, "on_each_pair's_order": {"agree": 2, "disagree": 0, "too_close_to_tell": 1}, "mean_difference": 0.153, "mean_absolute_difference_as_percent_of_the_mean_size": 4.2, "mean_absolute_difference_in_changes_between_members_as_percent_of_their_mean_size": null}, "semicore r²SCAN against r²SCAN": {"on_each_member's_sign": {"agree": 3, "disagree": 0}, "on_each_pair's_order": {"agree": 2, "disagree": 0, "too_close_to_tell": 1}, "mean_difference": 0.0, "mean_absolute_difference_as_percent_of_the_mean_size": 0.0, "mean_absolute_difference_in_changes_between_members_as_percent_of_their_mean_size": null}}}, {"quantity": "the mean over a film of the mean size of ⁶⁷Zn's C_Q over a cell's atoms, in MHz", "methods_and_checks": ["Plane-wave PAW DFT in VASP 6.6.1, with the potentials In_d, Ga_d_GW, Zn, O and H, at 450 eV, in a periodic amorphous cell of about 72 metal atoms, made self-consistent at the one k-point (¼, ¼, ¼). Each run begins with a rough one in PBEsol, which in a charged cell gives a BRMIX warning, as it starts from neutral atoms. Every run is a single point at a structure that r²SCAN relaxed in our DFT code, in a cell that a learned potential had quenched. r²SCAN and LAK are meta-GGAs, and HSE06 is a screened hybrid. A quadrupole coupling, as NMR sees it, is C_Q = eQV_zz/h, where V_zz is the largest principal value in size of the electric field gradient at the nucleus, with the atoms at rest and no spin. η is that tensor's asymmetry, from 0 to 1, and near 1 the sign of C_Q means little. Q is 2.85783 for ²H, −25.58 for ¹⁷O, 772 for ¹¹⁵In, 107 for ⁷¹Ga and 122 for ⁶⁷Zn, in mb (Pyykkö, Mol. Phys. 116, 1328, 2018), the last good to 8%. The cores are frozen, so their polarisation is left out. Semicore r²SCAN frees the s and p shells under the metals' d shells, with their _sv_GW potentials at 520 eV. In, Ga and Zn count as bonded to O within 2.65, 2.35 and 2.5 Å, and to H within 2.45, 2.2 and 2.25, and H to O within 1.3. Against PySCF's r²SCAN with all electrons in 11 small molecules, the gradients at In, Ga and Zn were on average 10 to 12% too small with the usual potentials, and 2 to 4% with semicore ones, which free the next s and p shells. With either they were about 4% too small at O, and 3% too large at H. In four cells of amorphous InGaZnO₄, semicore potentials raised In's by 10%, Ga's by 9% and Zn's by 4%. No value here is corrected for that. In five defects' cells with the usual potentials, a cutoff of 600 eV or four k-points moved an element's in r²SCAN by under 1% on average. No larger cell was tried, and no second code has repeated a film. Against seven measured couplings of Zn, Ga and O in crystalline oxides and hydroxides, r²SCAN's median miss was 20%, which misses our bar of 15%, LAK's 20% and HSE06's 18%. r²SCAN's were 20 to 26% too small at three Ga, 43% at the one Zn, and up to 17% too large at three O. With semicore potentials, which we tried afterwards, its median miss was 18%. We found none at In or H, or in a film. The methods share their atoms, so they can agree on a difference that is only the sample's scatter."], "members": [{"member": "cooled at 3 K/ps", "note": "Over 8 values, with a standard error of about 0.4.", "r²SCAN": 21.6, "LAK": 22.0, "HSE06": 22.2, "semicore r²SCAN": 22.4}, {"member": "cooled at 10 K/ps", "note": "Over 8 values, with a standard error of about 0.5.", "r²SCAN": 22.2, "LAK": 22.6, "HSE06": 22.7, "semicore r²SCAN": 22.9}, {"member": "cooled at 270 K/ps", "note": "Over 8 values, with a standard error of about 0.8.", "r²SCAN": 23.8, "LAK": 24.2, "HSE06": 24.4, "semicore r²SCAN": 24.6}], "agreement": {"margin": 1.2, "all methods": {"on_each_member's_sign": {"agree": 3, "disagree": 0}, "on_each_pair's_order": {"agree": 2, "disagree": 0, "too_close_to_tell": 1}}, "LAK against r²SCAN": {"on_each_member's_sign": {"agree": 3, "disagree": 0}, "on_each_pair's_order": {"agree": 2, "disagree": 0, "too_close_to_tell": 1}, "mean_difference": 0.4, "mean_absolute_difference_as_percent_of_the_mean_size": 1.8, "mean_absolute_difference_in_changes_between_members_as_percent_of_their_mean_size": 0.0}, "HSE06 against r²SCAN": {"on_each_member's_sign": {"agree": 3, "disagree": 0}, "on_each_pair's_order": {"agree": 2, "disagree": 0, "too_close_to_tell": 1}, "mean_difference": 0.567, "mean_absolute_difference_as_percent_of_the_mean_size": 2.5, "mean_absolute_difference_in_changes_between_members_as_percent_of_their_mean_size": 4.5}, "semicore r²SCAN against r²SCAN": {"on_each_member's_sign": {"agree": 3, "disagree": 0}, "on_each_pair's_order": {"agree": 2, "disagree": 0, "too_close_to_tell": 1}, "mean_difference": 0.767, "mean_absolute_difference_as_percent_of_the_mean_size": 3.4, "mean_absolute_difference_in_changes_between_members_as_percent_of_their_mean_size": 4.5}}}, {"quantity": "the mean over a film of the mean size of ⁷¹Ga's C_Q over a cell's atoms, in MHz", "methods_and_checks": ["Plane-wave PAW DFT in VASP 6.6.1, with the potentials In_d, Ga_d_GW, Zn, O and H, at 450 eV, in a periodic amorphous cell of about 72 metal atoms, made self-consistent at the one k-point (¼, ¼, ¼). Each run begins with a rough one in PBEsol, which in a charged cell gives a BRMIX warning, as it starts from neutral atoms. Every run is a single point at a structure that r²SCAN relaxed in our DFT code, in a cell that a learned potential had quenched. r²SCAN and LAK are meta-GGAs, and HSE06 is a screened hybrid. A quadrupole coupling, as NMR sees it, is C_Q = eQV_zz/h, where V_zz is the largest principal value in size of the electric field gradient at the nucleus, with the atoms at rest and no spin. η is that tensor's asymmetry, from 0 to 1, and near 1 the sign of C_Q means little. Q is 2.85783 for ²H, −25.58 for ¹⁷O, 772 for ¹¹⁵In, 107 for ⁷¹Ga and 122 for ⁶⁷Zn, in mb (Pyykkö, Mol. Phys. 116, 1328, 2018), the last good to 8%. The cores are frozen, so their polarisation is left out. Semicore r²SCAN frees the s and p shells under the metals' d shells, with their _sv_GW potentials at 520 eV. In, Ga and Zn count as bonded to O within 2.65, 2.35 and 2.5 Å, and to H within 2.45, 2.2 and 2.25, and H to O within 1.3. Against PySCF's r²SCAN with all electrons in 11 small molecules, the gradients at In, Ga and Zn were on average 10 to 12% too small with the usual potentials, and 2 to 4% with semicore ones, which free the next s and p shells. With either they were about 4% too small at O, and 3% too large at H. In four cells of amorphous InGaZnO₄, semicore potentials raised In's by 10%, Ga's by 9% and Zn's by 4%. No value here is corrected for that. In five defects' cells with the usual potentials, a cutoff of 600 eV or four k-points moved an element's in r²SCAN by under 1% on average. No larger cell was tried, and no second code has repeated a film. Against seven measured couplings of Zn, Ga and O in crystalline oxides and hydroxides, r²SCAN's median miss was 20%, which misses our bar of 15%, LAK's 20% and HSE06's 18%. r²SCAN's were 20 to 26% too small at three Ga, 43% at the one Zn, and up to 17% too large at three O. With semicore potentials, which we tried afterwards, its median miss was 18%. We found none at In or H, or in a film. The methods share their atoms, so they can agree on a difference that is only the sample's scatter."], "members": [{"member": "cooled at 3 K/ps", "note": "Over 8 values, with a standard error of about 0.3.", "r²SCAN": 15.8, "LAK": 15.9, "HSE06": 16.5, "semicore r²SCAN": 17.3}, {"member": "cooled at 10 K/ps", "note": "Over 8 values, with a standard error of about 0.4.", "r²SCAN": 16.1, "LAK": 16.2, "HSE06": 16.8, "semicore r²SCAN": 17.6}, {"member": "cooled at 270 K/ps", "note": "Over 8 values, with a standard error of about 0.4.", "r²SCAN": 16.8, "LAK": 16.8, "HSE06": 17.4, "semicore r²SCAN": 18.2}], "agreement": {"margin": 0.6, "all methods": {"on_each_member's_sign": {"agree": 3, "disagree": 0}, "on_each_pair's_order": {"agree": 1, "disagree": 0, "too_close_to_tell": 2}}, "LAK against r²SCAN": {"on_each_member's_sign": {"agree": 3, "disagree": 0}, "on_each_pair's_order": {"agree": 1, "disagree": 0, "too_close_to_tell": 2}, "mean_difference": 0.0667, "mean_absolute_difference_as_percent_of_the_mean_size": 0.4, "mean_absolute_difference_in_changes_between_members_as_percent_of_their_mean_size": 10.0}, "HSE06 against r²SCAN": {"on_each_member's_sign": {"agree": 3, "disagree": 0}, "on_each_pair's_order": {"agree": 1, "disagree": 0, "too_close_to_tell": 2}, "mean_difference": 0.667, "mean_absolute_difference_as_percent_of_the_mean_size": 4.1, "mean_absolute_difference_in_changes_between_members_as_percent_of_their_mean_size": 10.0}, "semicore r²SCAN against r²SCAN": {"on_each_member's_sign": {"agree": 3, "disagree": 0}, "on_each_pair's_order": {"agree": 1, "disagree": 0, "too_close_to_tell": 2}, "mean_difference": 1.47, "mean_absolute_difference_as_percent_of_the_mean_size": 9.0, "mean_absolute_difference_in_changes_between_members_as_percent_of_their_mean_size": 10.0}}}]}